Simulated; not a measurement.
{"material": "A free film of monoclinic (P2₁/c) HfO2 with (110) faces, 8 layers of cations thick, in a 1×2 cell, at its crystal's own lattice, bare", "series": ["A free film of monoclinic (P2₁/c) HfO2 with (110) faces, 8 layers of cations thick, at its crystal's own lattice, bare. What changes is the cell, in which a larger one allows more reconstructions.", "A free film of a compound in the phase monoclinic (P2₁/c) with (110) faces, 8 layers of cations thick, in a 1×2 cell, at its crystal's own lattice, bare. What changes is the compound."], "method": "Plane-wave PAW DFT in VASP 6.6.1, with static nuclei and a 600 eV cutoff, on a neutral periodic film of Hf32O64 with 14 Å of vacuum and a dipole correction. It was cut from the crystal's r²SCAN+rVV10 structure (indexed on a cell of 5.087, 5.183 and 5.249 Å at 90.0°, 99.3° and 90.0°), with a face of 5.249 × 14.524 Å at 96.5°. Energies are on a 2×1 k-mesh that is shifted off Γ. Levels are on a 2×1 one with Γ, which can miss a band's edge, and so are HSE06's energies, as differences from r²SCAN+rVV10's. One-shot HSE06 is HSE06's energy and levels on r²SCAN+rVV10's orbitals, without self-consistency. There is no vibrational energy, substrate or electrode. The learned potential PET-MAD, with an electrostatic term of ours, relaxed 633 arrangements of a face on 2 cuts of the crystal, with the inside held, and then 32 whole films. With its steps, r²SCAN+rVV10 relaxed 1 structure. No larger cell was searched, and no other phase unless the film fell into it. Every atom was free, with no symmetry. The other functionals' values are single points on that structure and on its crystal's. By our own marks, a film keeps its phase if at most a twentieth of its middle layers' bonds break, as few are new, and as vectors they lie within 0.42 Å of the crystal's on average. A bond that moves by over 1.2 Å counts as broken.", "known_errors": ["r²SCAN+rVV10's bare surface energies, as means over Wulff shapes, against 17 measured on oxides, nearly all by calorimetry on powders: 28% off on average (our mark is 25%), and 7 are too large in size; the changes between them are 79% off (mark 50%), and 37 of 49 go the right way. This missed our marks. The measurements disagree too: monoclinic ZrO2 has 3.45 J/m² by its heat of solution (Radha et al., 2009), and 1.93 by that of adsorbing water (Drazin and Castro, 2015).", "r²SCAN+rVV10's shifts of the outer atoms, against 18 from diffraction on TiO2, Al2O3, MgO and ZnO: 64% off on average (our mark is 40%), and 12 are too large in size; 16 of 18 have the right sign. This missed our marks.", "The crystals' ionisation energies in HSE06, one-shot or self-consistent, against 9 from photoemission on oxides and GaN: 7% off on average (our mark is 10%), and 3 are too large in size; the changes between them are 71% off (mark 50%), and 24 of 27 go the right way. This missed our marks.", "A search with twice the effort, from another seed, found a lower form, by over 0.02 J/m², in 0 of 40 bare films that keep their phase. The largest gain was 0.00 J/m², or 0% of their mean surface energy.", "The records give the forms so found, but a film with no such start may have missed as much.", "In PBEsol, Quantum ESPRESSO's energies for each area differ from VASP's by 1.1% on average, in 82 of our bare films.", "On average over the 348 of our bare HfO2 films that had both, one-shot HSE06 differs from self-consistent HSE06 by 0.3% in the energy for each area, +0.05 eV (+0.6%) in the ionisation energy and +0.13 eV (+2.5%) in the gap.", "Another code, our DFT code, with its own PAW files, puts the polar, antipolar and tetragonal crystals' r²SCAN+rVV10 energies over the monoclinic's within 2.1 meV per cation of VASP's, and within 3.5%."], "thickness_at_the_crystal's_density_nm": 1.44, "r²SCAN+rVV10_phase": "Of the 156 bonds that its middle has as cut, it has broken 0, and it has made 0 new. As vectors they lie 0.09 Å from the crystal's. The coordination there is 6.7. So it keeps its phase.", "energies": {"about": "The film's energy over that of its crystal, for the area of its two faces, so it's their mean.", "surface_energy_J_per_m2": {"r²SCAN+rVV10": 1.899, "r²SCAN": 1.661, "PBEsol": 1.529, "LDA": 1.718, "one-shot HSE06": 1.51, "spread_as_percent_of_the_main_value": 20}, "the_compound's_usual_phase": "monoclinic (P2₁/c)", "the_film's_energy_over_that_phase's_crystal_meV_per_cation": {"r²SCAN+rVV10": 561.2, "r²SCAN": 490.9, "PBEsol": 451.6, "LDA": 507.6, "one-shot HSE06": 446.1}}, "r²SCAN+rVV10_stress": {"about": "The film's stress beyond its crystal's, as the mean of its two faces. It's positive where a face would shrink, and x is along the cell's first axis.", "surface_stress_N_per_m": {"xx": -2.44, "yy": 1.69, "xy": 0.24}}, "levels_eV": {"the_top's_vacuum_over_the_bottom's": {"r²SCAN+rVV10": 0.0, "r²SCAN": 0.0, "PBEsol": 0.0, "LDA": 0.0}, "about_the_edges": "Against the vacuum beside each face. The film's own edges are its last filled and first empty levels, wherever in the film they lie. The crystal's edges are those of the bulk, placed by the mean potential at the middle layers' cations, so they leave out surface states and confinement.", "the_film's_own_edges": {"r²SCAN+rVV10": {"top": {"ionisation_energy": 6.09, "electron_affinity": 1.78}, "bottom": {"ionisation_energy": 6.09, "electron_affinity": 1.78}, "gap": 4.31}, "one-shot HSE06": {"top": {"ionisation_energy": 6.83, "electron_affinity": 1.51}, "bottom": {"ionisation_energy": 6.83, "electron_affinity": 1.52}, "gap": 5.32}}, "the_crystal's_edges": {"r²SCAN+rVV10": {"top": {"ionisation_energy": 6.19, "electron_affinity": 1.64}, "bottom": {"ionisation_energy": 6.19, "electron_affinity": 1.64}, "gap": 4.56}, "one-shot HSE06": {"top": {"ionisation_energy": 6.93, "electron_affinity": 1.17}, "bottom": {"ionisation_energy": 6.93, "electron_affinity": 1.18}, "gap": 5.75}}}, "r²SCAN+rVV10_structure": {"about": "Coordinations are Hoppe's effective ones, with their weighted bond lengths. An anion's charge is Bader's, with its hydrogens'. A face's anions are those down to 1.2 Å under its outer layer of cations.", "space_group_within_0.05_A": "P-1", "its_cut_leaves_two_like_faces": true, "the_crystal": {"coordination": 6.8, "bond_A": 2.125, "bader_charge_e": 2.65, "anions": ["8 O on 3 cations at 2.08 Å, -1.30 e", "8 O on 4 cations at 2.19 Å, -1.35 e"]}, "layers_of_cations_from_the_top": {"coordination": [5.3, 6.5, 6.7, 6.7, 6.7, 6.7, 6.5, 5.3], "bond_A": [2.063, 2.121, 2.117, 2.123, 2.123, 2.117, 2.121, 2.063], "bader_charge_e": [2.58, 2.63, 2.65, 2.65, 2.65, 2.65, 2.63, 2.58]}, "spacings_between_them_A": [1.256, 2.256, 1.426, 2.163, 1.426, 2.256, 1.255], "their_changes_from_the_crystal's_percent": [-16.5, 7.3, -5.1, 2.9, -5.1, 7.3, -16.5], "each_face's_anions_and_any_foreign_ones_inside": {"top": ["2 O on 2 cations at 1.98 Å, -1.25 e", "8 O on 3 cations at 2.10 Å, -1.31 e"], "bottom": ["2 O on 2 cations at 1.98 Å, -1.25 e", "8 O on 3 cations at 2.10 Å, -1.31 e"]}, "cell_A": [[5.249, 0.0, 0.0], [-1.645, 14.431, 0.0], [0.0, 0.0, 26.9]], "fractional_positions": {"O": "0.3627 0.2589 0.7404; 0.3627 0.7589 0.7404; 0.8890 0.2665 0.7381; 0.8890 0.7665 0.7381; 0.4898 0.9625 0.7353; 0.4898 0.4625 0.7353; 0.0121 0.0066 0.7267; 0.0121 0.5066 0.7267; 0.7492 0.1275 0.6858; 0.7492 0.6275 0.6858; 0.2629 0.1611 0.6646; 0.2629 0.6611 0.6646; 0.8917 0.8714 0.6623; 0.8917 0.3714 0.6623; 0.3858 0.3658 0.6580; 0.3858 0.8658 0.6580; 0.4680 0.0180 0.6094; 0.4680 0.5180 0.6094; 0.9710 0.0245 0.6063; 0.9710 0.5245 0.6063; 0.6064 0.2213 0.6033; 0.6064 0.7213 0.6033; 0.1197 0.2630 0.5806; 0.1197 0.7630 0.5806; 0.8214 0.8826 0.5543; 0.8214 0.3826 0.5543; 0.3359 0.9280 0.5310; 0.3359 0.4280 0.5310; 0.9788 0.6227 0.5269; 0.9788 0.1227 0.5269; 0.4813 0.1268 0.5251; 0.4813 0.6268 0.5251; 0.5487 0.7775 0.4749; 0.5487 0.2775 0.4749; 0.0512 0.7816 0.4731; 0.0512 0.2816 0.4731; 0.6942 0.9763 0.4690; 0.6942 0.4763 0.4690; 0.2087 0.0216 0.4457; 0.2087 0.5216 0.4457; 0.9102 0.6412 0.4194; 0.9102 0.1412 0.4194; 0.4236 0.1830 0.3967; 0.4235 0.6830 0.3967; 0.0591 0.3797 0.3937; 0.0591 0.8797 0.3937; 0.5622 0.3862 0.3906; 0.5622 0.8862 0.3906; 0.6442 0.5384 0.3420; 0.6442 0.0384 0.3420; 0.1384 0.0329 0.3377; 0.1384 0.5329 0.3377; 0.7674 0.2430 0.3354; 0.7674 0.7430 0.3354; 0.2811 0.2768 0.3142; 0.2811 0.7768 0.3142; 0.0179 0.3977 0.2734; 0.0179 0.8977 0.2734; 0.5403 0.4418 0.2647; 0.5403 0.9418 0.2647; 0.1411 0.1377 0.2619; 0.1411 0.6377 0.2619; 0.6674 0.1453 0.2596; 0.6674 0.6453 0.2596", "Hf": "0.0747 0.1500 0.7262; 0.0747 0.6500 0.7262; 0.1696 0.8788 0.7214; 0.1696 0.3788 0.7214; 0.6105 0.2534 0.6801; 0.6105 0.7534 0.6801; 0.6885 0.9875 0.6741; 0.6885 0.4875 0.6741; 0.1592 0.9024 0.5970; 0.1592 0.4024 0.5970; 0.2526 0.6373 0.5895; 0.2526 0.1373 0.5895; 0.6978 0.0086 0.5436; 0.6978 0.5086 0.5436; 0.7834 0.7447 0.5368; 0.7834 0.2447 0.5368; 0.2466 0.1595 0.4632; 0.2466 0.6595 0.4632; 0.3323 0.3957 0.4564; 0.3323 0.8957 0.4564; 0.7775 0.2670 0.4105; 0.7775 0.7670 0.4105; 0.8709 0.0018 0.4030; 0.8709 0.5018 0.4030; 0.3416 0.9167 0.3259; 0.3416 0.4167 0.3259; 0.4196 0.1509 0.3199; 0.4196 0.6509 0.3199; 0.8605 0.0255 0.2786; 0.8605 0.5255 0.2786; 0.9554 0.2542 0.2738; 0.9554 0.7542 0.2738"}}, "run_times": ["a crystal's r²SCAN+rVV10 relaxation in VASP, with steps from PET-MAD (12 atoms): 473 s on 16 vCPUs (AMD EPYC).", "a search of the faces with the learned potential PET-MAD, 6 runs (48 to 96 atoms): 143 to 654 s each on 16 vCPUs (AMD EPYC, Intel Xeon).", "a film's r²SCAN+rVV10 relaxation in VASP, with steps from PET-MAD (48 atoms): 497 s on 16 vCPUs (AMD EPYC).", "a film's r²SCAN+rVV10 relaxation in VASP, with steps from PET-MAD (96 atoms): 699 s on 32 vCPUs (Intel Xeon).", "relaxations with the learned potential PET-MAD, 3 runs (48 to 96 atoms): 19 to 38 s each on 8 vCPUs (AMD EPYC).", "a film's single points in VASP, in r²SCAN+rVV10, r²SCAN, PBEsol and the LDA, with Bader's charges by critic2 (96 atoms): 2,251 s on 32 vCPUs (AMD EPYC).", "a film's one-shot HSE06 single point in VASP, after one in r²SCAN+rVV10 (96 atoms): 1,111 s on 32 vCPUs (AMD EPYC).", "a crystal's single points in VASP, in r²SCAN+rVV10, r²SCAN, PBEsol and the LDA, with Bader's charges by critic2, 2 runs (12 to 24 atoms): 176 to 241 s each on 16 vCPUs (AMD EPYC, Intel Xeon).", "a crystal's one-shot HSE06 single point in VASP, after one in r²SCAN+rVV10 (24 atoms): 166 s on 16 vCPUs (Intel Xeon).", "a crystal's one-shot HSE06 single point in VASP, after one in r²SCAN+rVV10 (12 atoms): 135 s on 8 vCPUs (AMD EPYC)."]}